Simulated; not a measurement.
{"formula": "NbP2", "space_group": "C2/m", "property": "Bader charges", "method": {"name": "r²SCAN, with Bader's analysis of the density", "program": "our DFT code", "known_error": "In our tests on over 100 crystals, our DFT code's and VASP's mean charges of an element differed by 0.01 e in the median, and by about 0.3 e at most, in perchlorates, where our DFT code's match a calculation with all the electrons."}, "notes": ["Sites are numbered by element in the order of the structure's list, and are given only where an element's atoms differ by 0.05 e or more.", "A Bader charge is not an oxidation state: in a salt it's usually smaller, and in an alloy it also counts how the atoms share the space.", "Our own script averages the atoms' charges, and gives any maximum of the density on a bond between two like atoms of a non-metal or metalloid to those atoms.", "Electrons between the atoms, as in an electride, count as an atom's unless the density has a maximum there."], "structure": {"cell": {"a": 8.873, "b": 3.294, "c": 7.558, "beta": 119.05}, "sites": [["Nb", "4i", 0.1598, 0, 0.2007], ["P", "4i", 0.1333, 0, 0.5265], ["P", "4i", 0.4032, 0, 0.0988]], "relaxed_in": "r²SCAN", "starting_structure": "a calculated one from the Materials Project"}, "values": {"mean_charges_e": {"Nb": 1.45, "P": -0.73}, "charges_of_unlike_sites_e": {"P1": -0.55, "P2": -0.9}, "mean_basin_volumes_Å3": {"Nb": 12.4, "P": 17.9}}, "ground_state": {"method": "r²SCAN", "program": "our DFT code", "energy_above_hull_meV_per_atom": 0, "magnetic_order": "none"}, "run_times": {"this_property": ["Our DFT code, r²SCAN single point with Bader charges (6 atoms, 960 k-points): 10 s on 4 vCPUs (AMD EPYC)."]}}